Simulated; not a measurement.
{"formula": "Y3Si5ON9", "space_group": "Pbcm", "property": "surface energy and band edges", "of": {"face": "(0 1 0)", "terminations": ["Y, with 2 N (out of SiON2) at 0.54 Å and 2 Y at 1.68 Å beneath it as cut", "SiO (out of SiON2), with 2 N at 0.79 Å beneath it as cut"]}, "method": {"name": "r²SCAN on a slab, with HSE06 for the band edges that are marked so", "program": "dft", "known_error": "In our tests on ten faces, ionisation energies were on average 0.4 eV off in HSE06 and 0.8 in r²SCAN, and up to 1.1 and 1.7 too low (MgO), and seven faces' affinities 0.3 and 0.4 eV off on average, and up to 0.9 and 1.2; the surface energy is untested."}, "notes": ["The band edges are the crystal's own, and leave out the face's states in the gap, which either side may hold.", "The cut isn't flat, but goes round some atoms.", "The slab's two sides differ, so its energy and stress are their means, and any pair of numbers is in the order of the terminations.", "The slab is bare and stoichiometric. A learned potential (PET-OMat) chose its cut and starting positions, from which r²SCAN relaxed it, with its middle held. A reconstruction may have been missed.", "The remaining notes are on the crystal's structure and ground state.", "The gap in r²SCAN is typically 20 to 30% too narrow, by our tests."], "caution": "Some of these results are doubtful; see the notes after them.", "structure": {"cell": {"a": 4.974, "b": 16.15, "c": 10.664}, "sites": [["Y", "4d", 0.2961, 0.204, 0.25], ["Y", "8e", 0.3375, 0.0999, 0.5713], ["Si", "4c", 0.8176, 0.25, 0], ["Si", "4d", 0.2511, 0.83, 0.25], ["Si", "4d", 0.3901, 0.027, 0.25], ["Si", "8e", 0.1042, 0.5762, 0.1037], ["O", "4d", 0.0818, 0.3329, 0.25], ["N", "4a", 0, 0, 0], ["N", "4d", 0.0588, 0.0629, 0.25], ["N", "4d", 0.404, 0.9242, 0.25], ["N", "8e", 0.0231, 0.1706, 0.056], ["N", "8e", 0.3895, 0.7176, 0.621], ["N", "8e", 0.4471, 0.5676, 0.1203]], "relaxed_in": "r²SCAN", "starting_structure": "a measured one from the Crystallography Open Database", "slab": {"atoms": 144, "thickness_A": 32.3, "surface_cell": {"a": 4.97, "b": 10.66, "gamma": 90.0}}}, "values": {"mean_surface_energy_J_per_m2": 2.16, "ionisation_energy_eV": [3.74, 5.79], "electron_affinity_eV": [0.76, 2.81], "ionisation_energy_hse06_eV": [4.22, 6.34], "electron_affinity_hse06_eV": [0.4, 2.52], "empty_surface_states_below_conduction_bottom_eV": 0.61, "mean_tensile_surface_stress_averaged_over_directions_N_per_m": -1.4, "outer_atoms_move_out_from_slab_middle_A": [{"Y": -0.28}, {"Si": -0.27, "O": -0.07}]}, "ground_state": {"method": "r²SCAN", "program": "dft", "energy_above_hull_meV_per_atom": 0, "magnetic_order": "none"}, "notes_on_the_results": {"notes": ["The lowest of the face's empty states lies only 1.37 eV under the lower of the two vacuum levels. If it's on that side, it may reach well outside the face.", "The surface stress isn't converged with thickness: a thinner slab gives -1.1 N/m.", "The cut breaks 7.5 Y–N (2.40 to 2.44 Å), 5.7 Si–N (1.70 to 1.75 Å) and 5.7 Y–O (2.34 to 2.54 Å) bonds per nm², for the two new faces together."]}, "run_times": {"this_property": ["The learned potential PET-OMat, first guess at the structure, which DFT may not use (72 atoms): 14 s on 4 vCPUs (AMD EPYC).", "The learned potential PET-OMat, screening and relaxations of candidate slabs, 7 runs: from 12 s (at most 128 atoms) to 8.5 min (at most 200 atoms, 1 face) on 16 vCPUs (AMD EPYC), summing to 27 min.", "r²SCAN single point, 20 runs: from 13 s (72 atoms, 20 k-points) to 14 min (216 atoms, 33 k-points, cell with vacuum) on 16 vCPUs (AMD EPYC), summing to 59 min.", "r²SCAN single point (216 atoms, 33 k-points, cell with vacuum): 8.9 min on 32 vCPUs (AMD EPYC).", "r²SCAN relaxation in a fixed cell, 2 runs (8 k-points, cell with vacuum, 6 steps): 37 s (72 atoms) and 84 s (144 atoms) on 16 vCPUs (AMD EPYC).", "r²SCAN single point with band energies, 3 runs: from 12 s (72 atoms, 20 k-points, bands at 1 k-point) to 3.0 min (144 atoms, 10 k-points, bands at 18 k-points, cell with vacuum) on 16 vCPUs (AMD EPYC), summing to 3.5 min.", "HSE06 single point (72 atoms, 8 k-points): 39 s on 32 vCPUs (AMD EPYC).", "HSE06 single point (72 atoms, 6 k-points, cell with vacuum): 2.0 min on 16 vCPUs (AMD EPYC).", "Together these used 30 vCPU-hours.", "These runs were for 6 cuts of its faces together."]}}